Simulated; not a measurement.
{"series": "Responses to fields and strains: Fluorite oxides with 3 Ce on cation sites, in a cell of 32 formula units, stress-free", "what_changes": "the host", "about": "These values are gathered from the members' own records, and the series may have further members that aren't given here. A pair of members is compared in the methods that have both. The methods disagree on it if two put it in opposite orders, each by more than any stated margin, and it's otherwise too close to tell if one is within that margin. Signs are counted likewise. A percentage is null where the mean size is within the margin. Agreement between methods doesn't show that they're right.", "quantities": [{"quantity": "the polar phase's mean static permittivity", "methods_and_checks": ["DFT, for one domain at 0 K, from structures that the learned potential PET-MAD proposed. Each functional has its own relaxations. Against measurements, the static permittivity of stress-free cells in r²SCAN+rVV10 had errors of −31 to +145% (8 values) in HfO2 and its alloys and −11 to +27% (6 values) in ZrO2 and its alloys."], "members": [{"member": "Hf0.5Zr0.5O2", "r²SCAN+rVV10": 24.9, "r²SCAN": 25.7, "PBEsol": 26.4, "LDA": 25.0, "HSE06": 24.7}, {"member": "HfO2", "r²SCAN+rVV10": 22.9, "r²SCAN": 23.6, "PBEsol": 24.4, "LDA": 23.2, "HSE06": 22.7}, {"member": "ZrO2", "r²SCAN+rVV10": 27.3, "r²SCAN": 28.1, "PBEsol": 28.8, "LDA": 27.0, "HSE06": 27.0}], "agreement": {"margin": 0.3, "all methods": {"on_each_member's_sign": {"agree": 3, "disagree": 0}, "on_each_pair's_order": {"agree": 3, "disagree": 0}}, "r²SCAN against r²SCAN+rVV10": {"on_each_member's_sign": {"agree": 3, "disagree": 0}, "on_each_pair's_order": {"agree": 3, "disagree": 0}, "mean_difference": 0.767, "mean_absolute_difference_as_percent_of_the_mean_size": 3.1, "mean_absolute_difference_in_changes_between_members_as_percent_of_their_mean_size": 2.3}, "PBEsol against r²SCAN+rVV10": {"on_each_member's_sign": {"agree": 3, "disagree": 0}, "on_each_pair's_order": {"agree": 3, "disagree": 0}, "mean_difference": 1.5, "mean_absolute_difference_as_percent_of_the_mean_size": 6.0, "mean_absolute_difference_in_changes_between_members_as_percent_of_their_mean_size": 0.0}, "LDA against r²SCAN+rVV10": {"on_each_member's_sign": {"agree": 3, "disagree": 0}, "on_each_pair's_order": {"agree": 3, "disagree": 0}, "mean_difference": 0.0333, "mean_absolute_difference_as_percent_of_the_mean_size": 0.9, "mean_absolute_difference_in_changes_between_members_as_percent_of_their_mean_size": 13.6}, "HSE06 against r²SCAN+rVV10": {"on_each_member's_sign": {"agree": 3, "disagree": 0}, "on_each_pair's_order": {"agree": 3, "disagree": 0}, "mean_difference": -0.233, "mean_absolute_difference_as_percent_of_the_mean_size": 0.9, "mean_absolute_difference_in_changes_between_members_as_percent_of_their_mean_size": 2.3}}}, {"quantity": "the polar phase's e33, in C/m²", "methods_and_checks": ["DFT, for one domain at 0 K, from structures that the learned potential PET-MAD proposed. Each functional has its own relaxations. Signs are for an axis along the polarisation, as counted from the fluorite structure. This quantity wasn't checked against measurements in HfO2 or ZrO2."], "members": [{"member": "Hf0.5Zr0.5O2", "r²SCAN+rVV10": -1.65, "r²SCAN": -1.46, "PBEsol": -1.53, "LDA": -1.71, "HSE06": -1.43}, {"member": "HfO2", "r²SCAN+rVV10": -1.55, "r²SCAN": -1.4, "PBEsol": -1.46, "LDA": -1.6, "HSE06": -1.41}, {"member": "ZrO2", "r²SCAN+rVV10": -1.84, "r²SCAN": -1.6, "PBEsol": -1.69, "LDA": -1.92, "HSE06": -1.5}], "agreement": {"margin": 0.015, "all methods": {"on_each_member's_sign": {"agree": 3, "disagree": 0}, "on_each_pair's_order": {"agree": 3, "disagree": 0}}, "r²SCAN against r²SCAN+rVV10": {"on_each_member's_sign": {"agree": 3, "disagree": 0}, "on_each_pair's_order": {"agree": 3, "disagree": 0}, "mean_difference": 0.193, "mean_absolute_difference_as_percent_of_the_mean_size": 11.5, "mean_absolute_difference_in_changes_between_members_as_percent_of_their_mean_size": 31.0}, "PBEsol against r²SCAN+rVV10": {"on_each_member's_sign": {"agree": 3, "disagree": 0}, "on_each_pair's_order": {"agree": 3, "disagree": 0}, "mean_difference": 0.12, "mean_absolute_difference_as_percent_of_the_mean_size": 7.1, "mean_absolute_difference_in_changes_between_members_as_percent_of_their_mean_size": 20.7}, "LDA against r²SCAN+rVV10": {"on_each_member's_sign": {"agree": 3, "disagree": 0}, "on_each_pair's_order": {"agree": 3, "disagree": 0}, "mean_difference": -0.0633, "mean_absolute_difference_as_percent_of_the_mean_size": 3.8, "mean_absolute_difference_in_changes_between_members_as_percent_of_their_mean_size": 10.3}, "HSE06 against r²SCAN+rVV10": {"on_each_member's_sign": {"agree": 3, "disagree": 0}, "on_each_pair's_order": {"agree": 3, "disagree": 0}, "mean_difference": 0.233, "mean_absolute_difference_as_percent_of_the_mean_size": 13.9, "mean_absolute_difference_in_changes_between_members_as_percent_of_their_mean_size": 69.0}}}, {"quantity": "the polar phase's d33 with its plane clamped, in pm/V", "methods_and_checks": ["DFT, for one domain at 0 K, from structures that the learned potential PET-MAD proposed. Each functional has its own relaxations. Signs are for an axis along the polarisation, as counted from the fluorite structure. This quantity wasn't checked against measurements in HfO2 or ZrO2."], "members": [{"member": "Hf0.5Zr0.5O2", "r²SCAN+rVV10": -4.42, "r²SCAN": -3.88, "PBEsol": -4.22, "LDA": -4.56, "HSE06": -3.63}, {"member": "HfO2", "r²SCAN+rVV10": -4.0, "r²SCAN": -3.58, "PBEsol": -3.9, "LDA": -4.12, "HSE06": -3.51}, {"member": "ZrO2", "r²SCAN+rVV10": -5.07, "r²SCAN": -4.34, "PBEsol": -4.75, "LDA": -5.2, "HSE06": -3.87}], "agreement": {"margin": 0.05, "all methods": {"on_each_member's_sign": {"agree": 3, "disagree": 0}, "on_each_pair's_order": {"agree": 3, "disagree": 0}}, "r²SCAN against r²SCAN+rVV10": {"on_each_member's_sign": {"agree": 3, "disagree": 0}, "on_each_pair's_order": {"agree": 3, "disagree": 0}, "mean_difference": 0.563, "mean_absolute_difference_as_percent_of_the_mean_size": 12.5, "mean_absolute_difference_in_changes_between_members_as_percent_of_their_mean_size": 29.0}, "PBEsol against r²SCAN+rVV10": {"on_each_member's_sign": {"agree": 3, "disagree": 0}, "on_each_pair's_order": {"agree": 3, "disagree": 0}, "mean_difference": 0.207, "mean_absolute_difference_as_percent_of_the_mean_size": 4.6, "mean_absolute_difference_in_changes_between_members_as_percent_of_their_mean_size": 20.6}, "LDA against r²SCAN+rVV10": {"on_each_member's_sign": {"agree": 3, "disagree": 0}, "on_each_pair's_order": {"agree": 3, "disagree": 0}, "mean_difference": -0.13, "mean_absolute_difference_as_percent_of_the_mean_size": 2.9, "mean_absolute_difference_in_changes_between_members_as_percent_of_their_mean_size": 1.9}, "HSE06 against r²SCAN+rVV10": {"on_each_member's_sign": {"agree": 3, "disagree": 0}, "on_each_pair's_order": {"agree": 3, "disagree": 0}, "mean_difference": 0.827, "mean_absolute_difference_as_percent_of_the_mean_size": 18.4, "mean_absolute_difference_in_changes_between_members_as_percent_of_their_mean_size": 66.4}}}, {"quantity": "the tetragonal phase's mean static permittivity", "methods_and_checks": ["DFT, for one domain at 0 K, from structures that the learned potential PET-MAD proposed. Each functional has its own relaxations. Against measurements, the static permittivity of stress-free cells in r²SCAN+rVV10 had errors of −31 to +145% (8 values) in HfO2 and its alloys and −11 to +27% (6 values) in ZrO2 and its alloys."], "members": [{"member": "Hf0.5Zr0.5O2", "r²SCAN+rVV10": 53.7, "r²SCAN": 69.6, "PBEsol": 54.9, "LDA": 41.3, "HSE06": 59.3}, {"member": "HfO2", "r²SCAN+rVV10": 63.7, "r²SCAN": 92.9, "PBEsol": 64.7, "LDA": 46.1, "HSE06": 70.2}, {"member": "ZrO2", "r²SCAN+rVV10": 45.2, "r²SCAN": 52.6, "PBEsol": 46.9, "LDA": 37.5, "HSE06": 49.4}], "agreement": {"margin": 0.5, "all methods": {"on_each_member's_sign": {"agree": 3, "disagree": 0}, "on_each_pair's_order": {"agree": 3, "disagree": 0}}, "r²SCAN against r²SCAN+rVV10": {"on_each_member's_sign": {"agree": 3, "disagree": 0}, "on_each_pair's_order": {"agree": 3, "disagree": 0}, "mean_difference": 17.5, "mean_absolute_difference_as_percent_of_the_mean_size": 32.3, "mean_absolute_difference_in_changes_between_members_as_percent_of_their_mean_size": 117.8}, "PBEsol against r²SCAN+rVV10": {"on_each_member's_sign": {"agree": 3, "disagree": 0}, "on_each_pair's_order": {"agree": 3, "disagree": 0}, "mean_difference": 1.3, "mean_absolute_difference_as_percent_of_the_mean_size": 2.4, "mean_absolute_difference_in_changes_between_members_as_percent_of_their_mean_size": 3.8}, "LDA against r²SCAN+rVV10": {"on_each_member's_sign": {"agree": 3, "disagree": 0}, "on_each_pair's_order": {"agree": 3, "disagree": 0}, "mean_difference": -12.6, "mean_absolute_difference_as_percent_of_the_mean_size": 23.2, "mean_absolute_difference_in_changes_between_members_as_percent_of_their_mean_size": 53.5}, "HSE06 against r²SCAN+rVV10": {"on_each_member's_sign": {"agree": 3, "disagree": 0}, "on_each_pair's_order": {"agree": 3, "disagree": 0}, "mean_difference": 5.43, "mean_absolute_difference_as_percent_of_the_mean_size": 10.0, "mean_absolute_difference_in_changes_between_members_as_percent_of_their_mean_size": 12.4}}}, {"quantity": "the monoclinic phase's mean static permittivity", "methods_and_checks": ["DFT, for one domain at 0 K, from structures that the learned potential PET-MAD proposed. Each functional has its own relaxations. Against measurements, the static permittivity of stress-free cells in r²SCAN+rVV10 had errors of −31 to +145% (8 values) in HfO2 and its alloys and −11 to +27% (6 values) in ZrO2 and its alloys."], "members": [{"member": "Hf0.5Zr0.5O2", "r²SCAN+rVV10": 19.9, "r²SCAN": 20.3, "PBEsol": 20.8, "LDA": 19.8, "HSE06": 19.4}, {"member": "HfO2", "r²SCAN+rVV10": 18.7, "r²SCAN": 19.1, "PBEsol": 19.6, "LDA": 18.8, "HSE06": 18.3}, {"member": "ZrO2", "r²SCAN+rVV10": 21.1, "r²SCAN": 21.4, "PBEsol": 21.9, "LDA": 20.7, "HSE06": 20.4}], "agreement": {"margin": 0.2, "all methods": {"on_each_member's_sign": {"agree": 3, "disagree": 0}, "on_each_pair's_order": {"agree": 3, "disagree": 0}}, "r²SCAN against r²SCAN+rVV10": {"on_each_member's_sign": {"agree": 3, "disagree": 0}, "on_each_pair's_order": {"agree": 3, "disagree": 0}, "mean_difference": 0.367, "mean_absolute_difference_as_percent_of_the_mean_size": 1.8, "mean_absolute_difference_in_changes_between_members_as_percent_of_their_mean_size": 4.2}, "PBEsol against r²SCAN+rVV10": {"on_each_member's_sign": {"agree": 3, "disagree": 0}, "on_each_pair's_order": {"agree": 3, "disagree": 0}, "mean_difference": 0.867, "mean_absolute_difference_as_percent_of_the_mean_size": 4.4, "mean_absolute_difference_in_changes_between_members_as_percent_of_their_mean_size": 4.2}, "LDA against r²SCAN+rVV10": {"on_each_member's_sign": {"agree": 3, "disagree": 0}, "on_each_pair's_order": {"agree": 3, "disagree": 0}, "mean_difference": -0.133, "mean_absolute_difference_as_percent_of_the_mean_size": 1.0, "mean_absolute_difference_in_changes_between_members_as_percent_of_their_mean_size": 20.8}, "HSE06 against r²SCAN+rVV10": {"on_each_member's_sign": {"agree": 3, "disagree": 0}, "on_each_pair's_order": {"agree": 3, "disagree": 0}, "mean_difference": -0.533, "mean_absolute_difference_as_percent_of_the_mean_size": 2.7, "mean_absolute_difference_in_changes_between_members_as_percent_of_their_mean_size": 12.5}}}]}